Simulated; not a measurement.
{"formula": "ScPS", "space_group": "Pnma", "property": "band gap", "method": {"name": "HSE06, without phonons or spin–orbit coupling, but for the values that name the coupling", "program": "dft", "known_error": "In our tests on 27 semiconductors to which it gave under 1 eV, HSE06 missed the measured gap by 0.2 eV on average."}, "notes": ["HSE06's band edges were sought on its k-mesh, at points where the ground state's bands lie at or near their edges, and where its own levels pointed to a narrower gap. So a place that symmetry doesn't fix is usually taken from those bands, and is only rough.", "The change that spin–orbit coupling makes to the gap is from HSE06 made self-consistent with it.", "Coordinates of k are in the reciprocal axes of the conventional cell."], "caution": "The crystal's structure or ground state is in some doubt; see the notes after the results.", "values": {"band_gap_eV": 0.06, "gap_type": "indirect", "valence_top_at": "zone-boundary point k = (0.5, 0, 0.5)", "conduction_bottom_at": "Γ", "least_direct_gap_eV": 0.89, "least_direct_gap_at": "near k = (0.18, 0, 0)", "band_gap_with_spin_orbit_eV": 0.06, "least_direct_gap_with_spin_orbit_eV": 0.88}, "structure": {"cell": {"a": 6.642, "b": 3.49, "c": 8.821}, "sites": [["Sc", "4c", 0.2142, 0.25, 0.1655], ["P", "4c", 0.0966, 0.25, 0.4617], ["S", "4c", 0.0808, 0.25, 0.846]], "relaxed_in": "r²SCAN", "starting_structure": "a calculated one from the Alexandria database"}, "ground_state": {"method": "r²SCAN", "program": "dft", "energy_above_hull_meV_per_atom": 83, "band_gap_eV": 0.0, "magnetic_order": "none"}, "notes_on_the_results": {"notes": ["The remaining notes are on the crystal's structure and ground state.", "Another structure of this formula, one built by analogy with a form of YPS, in space group Cmce, lies 52 meV per atom below the crystal.", "The ground state's bands, in r²SCAN, touch or overlap only slightly, and that functional can close a real gap."]}, "run_times": {"this_property": ["HSE06 single point with band energies, 7 runs (12 atoms): from 15 s (72 k-points, bands at 8 k-points) to 35 s (54 k-points, bands at 7 k-points) on 16 vCPUs, summing to 2.7 min.", "r²SCAN+SOC single point with band energies (12 atoms, 144 k-points, with a search for the band edges over many further k-points): 12 s on 16 vCPUs (AMD EPYC).", "HSE06+SOC single point with band energies, 3 runs (12 atoms, 54 k-points): from 1.7 min (bands at 2 k-points) to 2.3 min (bands at 15 k-points) on 16 vCPUs (AMD EPYC), summing to 6.2 min.", "Together these used 2.4 vCPU-hours."]}}